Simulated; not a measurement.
{"formula": "K3Ta3Si2O13", "space_group": "P-62m", "property": "refractive index and optical absorption", "method": {"name": "r²SCAN by independent particles, moved to HSE06's gap, without excitons, local fields, phonons or spin–orbit coupling", "program": "dft", "known_error": "In our tests on 54 crystals with direct gaps over 1.2 eV, it missed the refractive index measured below the gap by 3% on average, while Abbe numbers were about a quarter too high, and absorption near the edge was often only half the measured."}, "notes": ["The onsets share the error of HSE06's gap. In our tests on 35 oxides of early transition metals to which it gave over 4 eV, HSE06's gap was always wider than the measured one, mostly an edge of absorption, by 1.0 eV on average.", "The remaining notes are on the crystal's structure and ground state.", "A real form can lie above another if it is made at high pressure or temperature. DFT can also misrank two forms, as r²SCAN puts rutile above anatase, and hcp Co above bcc.", "In a wide-gap oxide of Ti, V, Nb, Ta, Mo or W, the gap in r²SCAN is typically 0 to 15% below the measured edge of absorption, by our tests."], "values": {"refractive_index_at_long_wavelengths": 1.88, "electronic_permittivity": 3.55, "refractive_index_at_589_nm": 1.92, "refractive_index_at_589_nm_by_polarisation": {"across c": 1.89, "along c": 1.98}, "birefringence_at_long_wavelengths": 0.078, "birefringence_at_589_nm": 0.091, "abbe_number": 31, "onset_of_direct_absorption_at_1_per_μm_eV": 5.17, "onset_above_band_gap_eV": 0.56, "onset_of_direct_absorption_at_10_per_μm_eV": 5.41, "direct_absorption_at_589_nm_per_μm": 0, "efficiency_of_an_ideal_solar_cell_0.5_μm_thick_by_direct_absorption_percent": 0.0}, "structure": {"cell": {"a": 9.103, "c": 7.784}, "sites": [["K", "3f", 0.3953, 0, 0], ["K", "3g", 0.4015, 0, 0.5], ["Ta", "6i", 0.7629, 0, 0.2501], ["Si", "4h", "1/3", "2/3", 0.2109], ["O", "2c", "1/3", "2/3", 0], ["O", "3f", 0.7262, 0, 0], ["O", "3g", 0.7728, 0, 0.5], ["O", "6i", 0.1767, 0, 0.2314], ["O", "12l", 0.1808, 0.6948, 0.2733]], "relaxed_in": "r²SCAN", "starting_structure": "a measured one from the Crystallography Open Database"}, "ground_state": {"method": "r²SCAN", "program": "dft", "energy_above_hull_meV_per_atom": 6, "magnetic_order": "none"}, "notes_on_the_results": {"notes": ["Every transition is moved up by 1.02 eV, which makes the least direct gap 4.61 eV, as in HSE06. That is also its band gap.", "The transition across r²SCAN's least direct gap, at Γ, is forbidden or nearly so: its Kane energy 2|p|²/m is under 0.01 eV. The first transition at that point whose mean Kane energy is 1 eV or more lies 0.75 eV higher.", "Direct absorption that is under 1 per μm, but can still matter in a thick piece, begins at the least direct gap of 4.61 eV.", "Some polarisation reaches 1 per μm at 5.14 eV, and at 5.33 eV all of them do, a spread of 0.20 eV. By axis, it is first reached at 5.33 eV across c and 5.14 eV along c.", "Up to 12 eV, the mean ε₂, smoothed by 0.1 eV, has peaks of 3.9 at 5.7 eV, 4.8 at 6.4 eV and 6.0 at 7.1 eV.", "The remaining notes are on the crystal's structure and ground state.", "The crystal lies 6 meV per atom above another structure of this formula, one built by analogy with a form of K₃U₃Si₂O₁₃, in space group P31c."]}, "run_times": {"this_property": ["HSE06 single point with band energies (42 atoms, 12 k-points, bands at 4 k-points): 64 s on 16 vCPUs (AMD EPYC).", "r²SCAN single point with independent-particle optics (42 atoms, 36 k-points, 304 bands, k·p interpolation between the k-points): 3.7 min on 4 vCPUs (AMD EPYC).", "r²SCAN single point with independent-particle optics (42 atoms, 36 k-points, 1 k-point for the optics, 101 empty bands): 87 s on 4 vCPUs (AMD EPYC).", "Together these used 38 vCPU-minutes."]}}